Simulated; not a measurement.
{"formula": "Sr2PI", "space_group": "R-3m", "property": "band gap", "method": {"name": "HSE06, without phonons or spin–orbit coupling, but for the values that name the coupling", "program": "dft", "known_error": "In our tests on 150 semiconductors to which it gave 1 to 4 eV, HSE06 missed the measured gap by 0.3 eV on average, and was up to about 1 eV too narrow in ionic ones."}, "notes": ["The change that spin–orbit coupling makes to the gap is from HSE06 made self-consistent with it.", "Coordinates of k are in the reciprocal axes of the conventional cell."], "values": {"band_gap_eV": 2.26, "gap_type": "indirect", "valence_top_at": "Γ", "conduction_bottom_at": "zone-boundary point k = (0, 0.5, 1)", "least_direct_gap_eV": 2.38, "least_direct_gap_at": "zone-boundary point k = (0, 0.5, 1)", "band_gap_with_spin_orbit_eV": 2.22, "least_direct_gap_with_spin_orbit_eV": 2.37}, "structure": {"cell": {"a": 4.507, "c": 23.28}, "sites": [["Sr", "6c", 0, 0, 0.2681], ["P", "3a", 0, 0, 0], ["I", "3b", 0, 0, 0.5]], "relaxed_in": "r²SCAN+rVV10", "starting_structure": "a calculated one, made by putting other elements into a structure from the Materials Project or the Crystallography Open Database and relaxing it with the learned potential PET-OMat"}, "ground_state": {"method": "r²SCAN+rVV10", "program": "dft", "energy_above_hull_meV_per_atom": 0, "band_gap_eV": 1.83, "band_gap_with_spin_orbit_eV": 1.8, "magnetic_order": "none"}, "run_times": {"this_property": ["HSE06 single point with band energies (4 atoms, 64 k-points, bands at 3 k-points): 15 s on 16 vCPUs (Intel Xeon).", "HSE06 single point (4 atoms, 32 k-points): 6 s on 16 vCPUs (Intel Xeon).", "HSE06+SOC single point (4 atoms, 32 k-points): 28 s on 16 vCPUs (Intel Xeon).", "Together these used 13 vCPU-minutes."]}}